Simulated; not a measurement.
{"formula": "KMnPO3F3", "space_group": "P2_1/c", "property": "Bader charges", "method": {"name": "r²SCAN+U (U = 1.7 eV on Mn), with Bader's analysis of the density", "program": "our DFT code", "known_error": "In our tests on over 100 crystals, our DFT code's and VASP's mean charges of an element differed by 0.01 e in the median, and by about 0.3 e at most, in perchlorates, where our DFT code's match a calculation with all the electrons."}, "notes": ["Sites are numbered by element in the order of the structure's list, and are given only where an element's atoms differ by 0.05 e or more.", "A Bader charge is not an oxidation state: in a salt it's usually smaller, and in an alloy it also counts how the atoms share the space.", "Our own script averages the atoms' charges, and gives any maximum of the density on a bond between two like atoms of a non-metal or metalloid to those atoms.", "The remaining notes are on the crystal's structure and ground state.", "In our tests on oxides, the gap in r²SCAN with a U missed measured ones by 0.5 eV on average, and was about as often too wide as too narrow.", "r²SCAN+U can choose the wrong magnetic order, or give one to a crystal that really has none."], "caution": "The crystal's structure or ground state is in some doubt; see the notes after the results.", "structure": {"cell": {"a": 5.415, "b": 12.513, "c": 7.751, "beta": 114.62}, "sites": [["K", "4e", 0.1523, 0.2003, 0.69], ["Mn", "2a", 0, 0, 0], ["Mn", "2d", 0.5, 0, 0.5], ["P", "4e", 0.3712, 0.6075, 0.3141], ["O", "4e", 0.1816, 0.6052, 0.4133], ["O", "4e", 0.3013, 0.5248, 0.1568], ["O", "4e", 0.333, 0.1152, 0.0542], ["F", "4e", 0.1661, 0.5562, 0.7443], ["F", "4e", 0.2931, 0.7186, 0.2071], ["F", "4e", 0.3621, 0.1356, 0.455]], "relaxed_in": "r²SCAN+U (U = 1.7 eV on Mn)", "starting_structure": "a measured one from the Crystallography Open Database"}, "values": {"mean_charges_e": {"K": 0.91, "Mn": 2.01, "P": 3.89, "O": -1.5, "F": -0.77}, "charges_of_unlike_sites_e": {"O1": -1.48, "O2": -1.48, "O3": -1.55, "F1": -0.74, "F2": -0.84, "F3": -0.72}, "mean_basin_volumes_Å3": {"K": 19.1, "Mn": 7.8, "P": 2.8, "O": 15.4, "F": 14.5}}, "ground_state": {"method": "r²SCAN+U", "program": "our DFT code", "energy_above_hull_meV_per_atom": 0, "magnetic_order": "ferromagnetic", "kind_of_order_is_decided_in_this_method": false}, "notes_on_the_results": {"notes": ["The remaining notes are on the crystal's structure and ground state.", "The magnetic order is undecided, since the lowest states are too close to rank with confidence."]}, "run_times": {"this_property": ["Our DFT code, r²SCAN+U single point with Bader charges (36 atoms, 96 k-points, spin-polarised): 94 s on 16 vCPUs (AMD EPYC)."]}}